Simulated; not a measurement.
{"formula": "CuAlO2", "space_group": "R-3m", "property": "Bader charges", "method": {"name": "r²SCAN, with Bader's analysis of the density", "program": "our DFT code", "known_error": "In our tests on over 100 crystals, our DFT code's and VASP's mean charges of an element differed by 0.01 e in the median, and by about 0.3 e at most, in perchlorates, where our DFT code's match a calculation with all the electrons."}, "notes": ["A Bader charge is not an oxidation state: in a salt it's usually smaller, and in an alloy it also counts how the atoms share the space.", "Our own script averages the atoms' charges, and gives any maximum of the density on a bond between two like atoms of a non-metal or metalloid to those atoms.", "The remaining notes are on the crystal's structure and ground state.", "r²SCAN puts Cu's and Ag's filled d levels too high, so such a compound's gap is typically 0.8 to 1.5 eV too narrow, and can close."], "structure": {"cell": {"a": 2.845, "c": 16.943}, "sites": [["Cu", "3a", 0, 0, 0], ["Al", "3b", 0, 0, 0.5], ["O", "6c", 0, 0, 0.1098]], "relaxed_in": "r²SCAN", "starting_structure": "a calculated one from the Materials Project"}, "values": {"mean_charges_e": {"Cu": 0.57, "Al": 2.59, "O": -1.58}, "mean_basin_volumes_Å3": {"Cu": 13.1, "Al": 3.1, "O": 11.7}}, "ground_state": {"method": "r²SCAN", "program": "our DFT code", "energy_above_hull_meV_per_atom": 0, "magnetic_order": "none"}, "run_times": {"this_property": ["Our DFT code, r²SCAN single point with Bader charges (4 atoms, 1,323 k-points): 5 s on 4 vCPUs (AMD EPYC)."]}}